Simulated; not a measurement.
{"formula": "ZnInGaSe3S", "space_group": "P1", "property": "large polarons", "method": {"name": "r²SCAN+rVV10, by Fröhlich's model and Feynman's solution of it, from the band masses, the Born charges and the vibrations at Γ, with the response to a field in r²SCAN", "program": "dft", "known_error": "In our tests on six simple semiconductors and halides, the electrons' coupling lay within 20% of the value that follows from measurements in five (listed by Devreese, arXiv:cond-mat/0004497) and was half of it in CuCl (whose measured phonon we took from memory), and holes, edges of d or f bands and compounds of Pb, Bi or Po weren't tested."}, "notes": ["Spin–orbit coupling is left out. Where an edge is made of the levels of In or Se, other than s levels, it can change that carrier's mass severalfold, and the other values change with the mass.", "Masses are in electron masses, at the polar phonons' energy from each band edge, and α is the Fröhlich coupling. The model leaves out short-range forces, which can trap a carrier whatever its α.", "The remaining notes are on the crystal's structure and ground state.", "The gap in r²SCAN+rVV10 is typically 20 to 30% too narrow, by our tests."], "structure": {"cell": {"a": 5.647, "b": 5.648, "c": 6.715, "alpha": 65.14, "beta": 65.15, "gamma": 89.31}, "sites": [["Zn", "1a", 0, 0, 0], ["In", "1a", 0.5076, 0.4884, 0.004], ["Ga", "1a", 0.7571, 0.2443, 0.5103], ["Se", "1a", 0.1151, 0.0817, 0.2824], ["Se", "1a", 0.3762, 0.8862, 0.725], ["Se", "1a", 0.6166, 0.6255, 0.2828], ["S", "1a", 0.8935, 0.3619, 0.739]], "relaxed_in": "r²SCAN+rVV10", "starting_structure": "a calculated one from the Open Quantum Materials Database"}, "values": {"electron_frohlich_coupling": 0.493, "electron_polaron_binding_meV": 14, "electron_polaron_mass_m_e": 0.2, "hole_frohlich_coupling": 1.03, "hole_polaron_binding_meV": 30, "hole_polaron_mass_m_e": 0.95, "mean_longitudinal_polar_phonon_meV": 29}, "ground_state": {"method": "r²SCAN+rVV10", "program": "dft", "energy_above_hull_meV_per_atom": 12, "magnetic_order": "none"}, "notes_on_the_results": {"notes": ["ε∞ is 6.41 and ε₀ is 9.67, and 1/ε∞ − 1/ε₀, as a mean over directions, is 0.0524. The longitudinal polar modes that screen most lie between 10 and 43 meV. One mean stands for them only roughly.", "Electrons, at Γ: the conductivity mass is 0.18, and α uses ⟨√m⟩² = 0.18. Summed over the polar modes, α is 0.49, and with a mean phonon of 29 meV the length √(ħ/2mω) is 27.2 Å. The polaron is bound by 14.3 meV, and its mass is 0.20.", "Holes, at Γ: the conductivity mass is 0.77, and α uses ⟨√m⟩² = 0.78, over 2 bands. Summed over the polar modes, α is 1.03, and with a mean phonon of 29 meV the length √(ħ/2mω) is 13.1 Å. The polaron is bound by 30.0 meV, and its mass is 0.95. With the band's anisotropy, the coupling adds to the polaron's mass, to first order, as α = 1.17 would in a round band. By direction and band, the masses run from about 0.14 to 3.4 or more, so one mass stands for them only roughly.", "Each band within 0.12 eV of an edge is calculated out to 0.4 Å⁻¹ from it, and interpolated smoothly between the calculated directions. The conductivity mass is from the carriers' mean squared speed in those bands, by Boltzmann's weights. Their kT is set to two fifths of the phonons' energy, so that a parabolic band's current would be carried at that energy.", "For the coupling and the range of masses, a band is taken as a parabola in each direction, which understates α and the polaron's mass where it flattens further out. Where it doesn't reach the phonons' energy, the parabola is fitted where it comes nearest to that, and is rough. In the coupling, a split-off band counts by its Boltzmann factor at 300 K, or is left out if it's over 0.04 eV away and flat in some direction. A polaron's mass is the conductivity mass times the factor that Feynman's whole solution gives for the ellipsoid that best fits its band."]}, "run_times": {"this_property": ["r²SCAN+rVV10 finite-difference Γ-point phonons with their ground state (7 atoms, 100 k-points): 1.7 min on 16 vCPUs (AMD EPYC).", "r²SCAN DFPT permittivity and Born charges with their ground state (7 atoms, 100 k-points, further k-points of its own for the field's response): 54 s on 16 vCPUs (AMD EPYC).", "r²SCAN+rVV10 single point with band energies (7 atoms, 4×4×4 k-mesh, bands at 189 k-points): 10 s on 16 vCPUs (AMD EPYC).", "Together these used 45 vCPU-minutes."]}}